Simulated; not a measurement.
{"formula": "InSbO3", "space_group": "R-3", "property": "relaxed structure and formation energy", "method": {"name": "r²SCAN+rVV10", "program": "our DFT code", "known_error": "On layered crystals in our tests, it missed measured formation enthalpies by 0.08 eV per atom and volumes by 1.9% on average. Its competing phases and elements may have used any of our builds. Put on one zero, their energies agreed within 0.13 meV per atom in nine of ten, but about one magnetic run in fifty ended in another state."}, "notes": ["The values with spin–orbit coupling rest on a further run, with no atom moved. All the others leave it out.", "The hull is built from a list of measured and predicted phases of these elements, in the same method. Most of those were relaxed by a learned potential and then loosely by DFT, which in a few left the potential's cell as it was.", "The formation energy is relative to fcc In, rhombohedral Sb and O₂ molecules.", "Our list of phases has no other structure of this formula, so none was compared.", "The gap in r²SCAN+rVV10 is typically 20 to 30% too narrow, by our tests."], "values": {"formation_energy_eV_per_atom": -1.622, "energy_above_hull_meV_per_atom": 59, "cohesive_energy_eV_per_atom": 4.42, "band_gap_eV": 3.46, "gap_is_direct": false, "least_direct_gap_eV": 3.49, "density_g_per_cm3": 5.68, "volume_Å3_per_atom": 16.63, "magnetic_order": "none", "formation_energy_with_spin_orbit_eV_per_atom": -1.614, "band_gap_with_spin_orbit_eV": 3.45, "least_direct_gap_with_spin_orbit_eV": 3.48, "dimensions_of_bonding": 2, "is_polar": false, "nearest_neighbours_Å": {"Sb–O": 1.98, "In–O": 2.16}, "neighbours": {"In": "6 O at 2.16 Å [InO₆ octahedron, angles 85 to 93°]", "Sb": "3 O at 1.98 Å [SbO₃ trigonal pyramid]", "O": "1 Sb at 1.98 Å and 2 In at 2.16 Å"}, "shortest_distances_of_other_pairs_Å": {"In–In": 3.1, "In–Sb": 3.74, "Sb–Sb": 3.96}, "lowest_mixture_of_other_formulas": [{"formula": "In3Sb5O12", "space_group": "I-43m", "share_of_atoms": 0.8, "formation_energy_eV_per_atom": -1.624, "structure_is_from": "the Materials Project"}, {"formula": "In2O3", "space_group": "Ia-3", "share_of_atoms": 0.2, "formation_energy_eV_per_atom": -1.909, "structure_is_from": "the Materials Project"}], "energy_above_that_mixture_meV_per_atom": 59}, "structure": {"cell": {"a": 5.366, "c": 20.01}, "sites": [["In", "6c", 0, 0, 0.1667], ["Sb", "6c", 0, 0, 0.3951], ["O", "18f", -0.0005, 0.3254, 0.4412]], "relaxed_in": "r²SCAN+rVV10", "before_relaxation": {"source": "a calculated one from the Open Quantum Materials Database", "space_group": "R-3", "cell": {"a": 5.481, "c": 17.812}, "sites": [["In", "6c", 0, 0, 0.1646], ["Sb", "6c", 0, 0, 0.3836], ["O", "18f", 0.0025, 0.3298, 0.4343]]}}, "repeats": [{"of": "relaxation and ground state", "report": ["VASP relaxed InSbO₃ again in r²SCAN+rVV10, from our DFT code's structure but with its own starting spins, with VASP's own PAW files and energies of the elements. Our DFT code's values are in brackets.", "It has space group R-3, with a = 5.371 Å (5.366 Å), c = 20.015 Å (20.010 Å), and no atom shifted by more than 0.003 Å within the cell.", "Formation energy: −1.619 eV per atom (−1.622).", "Volume: 16.67 Å³ per atom (16.63).", "Gap: 3.44 eV (3.46)."], "run_times": {"this_calculation": ["The learned potential PET-OMat, finite-difference Hessian to precondition DFT's relaxation, 2 runs (10 atoms): 10 to 15 s each on 4 vCPUs (AMD EPYC)."]}}], "notes_on_the_results": {"notes": ["DFT reaches this structure both by itself and after a learned potential has taken the relaxation's first steps. No distortion of lower symmetry was looked for, except any that an order of spins or orbitals brings, so the crystal may be unstable against one.", "Through its 6 O, In shares edges with 3 In, and corners with 6 Sb. Through its 3 O, Sb shares corners with 6 In.", "The strongest bonds, judged by their lengths, form layers, and the shortest contact between those is Sb–O at 3.85 Å.", "No moments survive from a start with parallel spins.", "The band gap is indirect, from a point near k = (0.55, −0.31, 0.95) to a point near k = (0.57, −0.24, 0.53). At their nearest, the two edges' k-points lie 0.16 Å⁻¹ apart. The least direct gap lies at a point near k = (0.59, −0.28, 0.69). Here k is in the reciprocal axes of the conventional cell."]}, "run_times": {"relaxation_and_ground_state": ["The learned potential PET-MAD, first guess at the structure, which DFT may not use (10 atoms): 16 s on 4 vCPUs (AMD EPYC).", "Our DFT code, r²SCAN+rVV10 single point, 3 runs (10 atoms): from 6 s (49 k-points) to 7 s (81 k-points, spin-polarised) on 4 vCPUs (AMD EPYC), summing to 20 s.", "Our DFT code, r²SCAN+rVV10 relaxation, 2 runs (10 atoms): 7 s (81 k-points, 7 steps) and 7 s (245 k-points, 2 steps) on 16 vCPUs (AMD EPYC).", "Our DFT code, r²SCAN+rVV10 relaxation, 2 runs (10 atoms): 7 s (49 k-points, 3 steps) and 10 s (50 k-points, 7 steps) on 4 vCPUs (AMD EPYC).", "Our DFT code, r²SCAN+rVV10 single point with band energies, 3 runs (10 atoms, 81 k-points): from 8 s (bands at 30 k-points) to 11 s (bands at 45 k-points) on 4 vCPUs (AMD EPYC), summing to 30 s.", "Our DFT code, r²SCAN+rVV10+SOC single point with band energies (10 atoms, 49 k-points, bands at 11 k-points): 6 s on 16 vCPUs (AMD EPYC).", "Together these used 11 vCPU-minutes."]}}